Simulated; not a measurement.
{"formula": "Sc4MgRu", "space_group": "P4/mmm", "property": "Bader charges", "method": {"name": "r²SCAN, with Bader's analysis of the density", "program": "our DFT code", "known_error": "In our tests on over 100 crystals, our DFT code's and VASP's mean charges of an element differed by 0.01 e in the median, and by about 0.3 e at most, in perchlorates, where our DFT code's match a calculation with all the electrons."}, "notes": ["Sites are numbered by element in the order of the structure's list, and are given only where an element's atoms differ by 0.05 e or more.", "A Bader charge is not an oxidation state: in a salt it's usually smaller, and in an alloy it also counts how the atoms share the space.", "Our own script averages the atoms' charges, and gives any maximum of the density on a bond between two like atoms of a non-metal or metalloid to those atoms.", "Electrons between the atoms, as in an electride, count as an atom's unless the density has a maximum there.", "The remaining notes are on the crystal's structure and ground state.", "r²SCAN can give a metal moments that are too large, or that the real one lacks, and can choose the wrong order."], "values": {"mean_charges_e": {"Sc": 0.77, "Mg": -0.73, "Ru": -2.34}, "charges_of_unlike_sites_e": {"Sc1": 1.24, "Sc2": 0.3}, "mean_basin_volumes_Å3": {"Sc": 18.1, "Mg": 28.4, "Ru": 29.4}}, "structure": {"cell": {"a": 3.273, "c": 12.155}, "sites": [["Sc", "2g", 0, 0, 0.3758], ["Sc", "2h", 0.5, 0.5, 0.1851], ["Mg", "1a", 0, 0, 0], ["Ru", "1d", 0.5, 0.5, 0.5]], "relaxed_in": "r²SCAN", "starting_structure": "a calculated one from the Alexandria database"}, "ground_state": {"method": "r²SCAN", "program": "our DFT code", "energy_above_hull_meV_per_atom": 47, "magnetic_order": "antiferromagnetic"}, "run_times": {"this_property": ["Our DFT code, r²SCAN single point with Bader charges (12 atoms, 324 k-points, spin-polarised): 15 s on 16 vCPUs (AMD EPYC)."]}}